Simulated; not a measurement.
{"material": "amorphous Ge₃₀Sb₂₁Se₂₆S₂₃", "nominal_atomic_percent": {"Ge": 30.0, "S": 23.0, "Sb": 21.0, "Se": 26.0}, "how_its_cells_were_made": "A learned potential (a NEP) cooled 6 melts of about 100 atoms (starting temperature 1200 K) at 0.7 K/ps, under 0.3 GPa, and another, PET-MAD, annealed them. VASP, in r²SCAN+rVV10 without spin, then relaxed each glass's atoms and volume at 0 K. The melts were cooled under a load, which was chosen to bring six trial glasses near their measured densities. So fast a quench leaves more disorder than a real glass has, and the composition may really crystallise or unmix.", "cell": "Number 1 of 6. One cell's values scatter about the glass's.", "atoms_in_the_cell": {"Ge": 29, "S": 22, "Sb": 20, "Se": 25}, "structure": {"method": "A learned potential's quench, last relaxed in r²SCAN+rVV10 by our DFT code.", "cubic_cell_side_angstrom": 13.822, "positions_angstrom": {"Ge": [[0.39, 11.07, 13.64], [9.49, 11.86, 9.14], [3.66, 5.99, 7.79], [9.68, 9.66, 6.03], [12.71, 0.46, 5.46], [12.37, 1.51, 10.0], [8.79, 7.89, 3.37], [5.55, 2.61, 13.03], [2.1, 0.39, 1.35], [7.72, 1.73, 12.01], [13.15, 12.35, 11.48], [10.72, 8.26, 9.21], [0.8, 13.46, 6.77], [10.93, 5.29, 8.96], [7.79, 11.51, 3.8], [9.72, 13.61, 1.11], [2.79, 7.65, 5.99], [2.43, 8.34, 12.64], [7.43, 10.23, 0.28], [4.52, 4.51, 9.72], [10.08, 10.89, 11.42], [2.59, 13.0, 5.04], [13.05, 7.85, 11.85], [0.65, 1.4, 8.58], [13.63, 7.12, 1.18], [3.18, 1.8, 12.61], [1.62, 7.58, 2.93], [4.46, 2.14, 9.06], [2.51, 1.14, 10.23]], "S": [[4.3, 7.65, 4.26], [8.02, 8.11, 5.41], [7.19, 6.92, 2.2], [5.75, 10.72, 3.48], [8.22, 11.58, 5.97], [4.71, 4.68, 6.15], [2.96, 9.84, 6.55], [9.85, 6.63, 10.4], [8.71, 9.4, 12.4], [2.58, 4.63, 10.96], [11.3, 1.87, 6.53], [13.3, 0.87, 11.96], [11.19, 12.12, 12.87], [1.59, 6.5, 13.56], [1.74, 2.42, 0.41], [11.9, 9.61, 10.54], [5.83, 2.15, 1.42], [12.81, 9.08, 0.09], [3.6, 13.53, 13.53], [1.15, 8.83, 10.89], [9.09, 9.49, 8.36], [4.51, 12.85, 6.26]], "Sb": [[1.63, 11.0, 3.55], [10.25, 4.46, 3.6], [4.12, 9.03, 9.46], [12.94, 10.33, 4.87], [7.54, 3.46, 8.16], [11.8, 2.98, 1.64], [12.43, 3.85, 5.62], [8.6, 0.79, 7.98], [4.36, 2.17, 6.36], [8.2, 4.75, 1.35], [5.04, 12.19, 11.07], [1.21, 5.55, 9.2], [13.79, 11.01, 7.57], [5.41, 10.52, 6.05], [6.48, 5.76, 11.16], [12.11, 5.2, 13.6], [5.78, 13.54, 1.63], [6.41, 0.61, 9.88], [4.39, 5.29, 3.65], [13.81, 12.74, 1.97]], "Se": [[9.74, 6.22, 13.75], [11.76, 12.49, 8.3], [11.47, 12.61, 4.36], [5.56, 4.98, 13.47], [12.16, 7.06, 7.79], [10.99, 6.96, 3.4], [2.69, 12.56, 10.04], [1.15, 3.48, 7.46], [1.92, 5.07, 3.14], [10.07, 0.76, 10.27], [9.3, 10.16, 2.44], [12.24, 3.93, 10.43], [9.68, 2.17, 0.26], [4.71, 8.22, 11.93], [9.54, 4.78, 7.13], [0.01, 2.21, 4.18], [5.61, 7.45, 8.09], [8.0, 13.81, 3.21], [8.35, 3.88, 10.92], [2.57, 10.16, 0.3], [3.3, 0.87, 3.41], [6.06, 10.72, 9.18], [6.86, 2.08, 5.8], [0.5, 7.6, 5.2], [7.65, 12.77, 13.54]]}}, "density": {"method": "The volume that VASP's r²SCAN+rVV10 gave after the learned potential's quench.", "known_error": "It was about 4% under the measured density in 32 chalcogenide glasses and films.", "g_per_cm3": 4.54}, "thermal_conductivity": {"method": "Calculated by the harmonic theory of Allen and Feldman, in r²SCAN+rVV10 without spin, by our plane-wave PAW DFT code. That relaxed the cell's atoms again at its volume, to 0.003 eV/Å, and found its force constants by perturbation theory, at 300 eV and Γ. They were interpolated to 4×4×4 wavevectors, with the long-ranged forces of the Born charges. A mode's diffusivity sums its couplings to the others by the heat flux, and we gave that sum's delta function a Gaussian's standard deviation of 0.46 meV, which is four spacings of the lower half of the modes. The modes have Bose–Einstein statistics, and the structure is frozen at every temperature. Anharmonicity, the long free paths of sound waves, any electrons' heat and a film's interfaces are left out.", "known_error": "It usually reads low, and it failed its check on changes. For about 35 chalcogenide glasses and films at room temperature, it gave a median of about 0.75 of the measured value, and 0.6 to 1.15 for eight in ten. Most bulk selenides read about 0.7, as did Ge₂Sb₂Te₅, the best-measured film, while one laboratory's films and two Te-rich glasses mostly read high. It followed the changes among bulk Ge–Ga–Se glasses, but among like tellurides it did worse than assuming none. Other temperatures are unchecked, and many such glasses soften or crystallise below 600 K.", "at_300_k_w_per_m_k": 0.184, "along_x_y_and_z_at_300_k_w_per_m_k": [0.166, 0.193, 0.193], "by_temperature_w_per_m_k": {"100 K": 0.161, "150 K": 0.174, "200 K": 0.179, "250 K": 0.182, "300 K": 0.184, "400 K": 0.186, "500 K": 0.186, "600 K": 0.187}}, "dielectric_response": {"method": "Perturbation theory in r²SCAN+rVV10 by our DFT code, on one shifted k-point, with the ions' part from the harmonic modes at Γ. One soft mode can dominate that part in a cell.", "known_error": "These weren't checked against measurements, and defect levels in a quenched cell's gap can inflate them. In 99 chalcogenide cells the electronic constant was a median 6% above that of a method in VASP, and the static one 9%. In this cell, the program warned that the k-points may be too few for this response.", "electronic_dielectric_constant": 11.3, "static_dielectric_constant": 23.2, "mean_born_charges_e": {"Ge": 2.02, "S": -2.18, "Sb": 1.91, "Se": -1.96}}, "run_times": ["r²SCAN+rVV10 relaxation, perturbation theory with a field and Allen–Feldman sums in our DFT code (96 atoms): 797 s on 16 vCPUs (AMD EPYC)."]}